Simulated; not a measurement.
{"material": "amorphous Zr₃₆Ta₃₀Ge₂₂Te₁₂ oxide", "nominal_atomic_percent": {"Ge": 6.98, "O": 68.25, "Ta": 9.52, "Te": 3.81, "Zr": 11.43}, "how_its_cells_were_made": "The learned potential PET-MAD-S 1.6 cooled 6 melts of about 104 atoms (starting temperature 4000 to 4400 K) at 88 to 98 K/ps, with its pressure corrected to DFT's, to 45% of their starting temperature, and then to 300 K in a few ps. VASP, in r²SCAN+rVV10 without spin, then relaxed each glass's atoms and volume at 0 K. Springs kept the hot anions from pairing. So fast a quench leaves more disorder than a real glass has, and the composition may really crystallise or unmix.", "cell": "Number 6 of 6. One cell's values scatter about the glass's.", "atoms_in_the_cell": {"Ge": 7, "O": 71, "Ta": 10, "Te": 4, "Zr": 12}, "structure": {"method": "A learned potential's quench, last relaxed in r²SCAN+rVV10 by our DFT code.", "cubic_cell_side_angstrom": 11.285, "positions_angstrom": {"Ge": [[1.69, 5.54, 5.54], [6.09, 7.15, 8.33], [7.35, 0.36, 10.46], [1.45, 3.21, 7.64], [0.25, 8.08, 4.69], [6.04, 3.58, 4.01], [3.12, 7.57, 9.37]], "O": [[8.01, 10.13, 6.11], [7.22, 1.6, 6.4], [8.68, 5.29, 2.26], [7.2, 6.31, 9.34], [4.43, 3.67, 3.11], [0.37, 6.69, 5.75], [8.82, 2.93, 8.41], [10.22, 9.1, 10.72], [1.29, 3.87, 6.04], [3.79, 7.83, 10.98], [0.21, 9.42, 1.58], [6.61, 3.18, 2.23], [3.61, 5.59, 1.32], [6.02, 8.74, 7.73], [2.12, 3.04, 2.2], [4.47, 9.64, 4.73], [9.07, 4.42, 10.74], [1.8, 6.46, 9.56], [7.03, 10.07, 9.8], [6.62, 3.6, 11.0], [6.96, 0.75, 0.82], [1.02, 1.56, 7.93], [9.1, 2.76, 2.15], [9.48, 11.19, 1.51], [6.02, 6.23, 6.8], [4.46, 6.52, 8.79], [3.72, 3.23, 11.08], [5.61, 3.8, 8.59], [0.74, 8.85, 8.44], [1.85, 10.52, 6.58], [0.01, 1.98, 10.92], [6.99, 7.89, 4.82], [5.18, 3.88, 5.62], [10.64, 7.51, 3.3], [8.67, 7.37, 6.98], [9.17, 5.69, 4.71], [5.62, 10.93, 6.57], [6.95, 10.53, 3.6], [3.38, 9.14, 8.64], [1.77, 10.12, 10.72], [10.23, 6.85, 9.26], [10.12, 3.16, 5.3], [9.0, 0.86, 10.21], [7.77, 3.32, 4.57], [5.58, 1.72, 4.3], [6.48, 5.58, 1.15], [1.38, 0.64, 1.18], [11.21, 4.48, 3.02], [1.84, 8.72, 4.42], [11.21, 6.45, 0.74], [0.23, 3.89, 8.76], [1.9, 7.28, 2.08], [4.52, 10.64, 10.69], [3.92, 1.1, 1.62], [1.16, 4.27, 0.18], [9.79, 1.08, 7.0], [6.11, 1.15, 9.37], [3.14, 3.42, 8.1], [3.77, 0.49, 8.31], [3.51, 1.01, 5.37], [9.29, 0.57, 4.25], [2.06, 0.2, 3.63], [2.28, 5.4, 3.94], [2.93, 5.98, 6.66], [10.68, 9.42, 5.45], [7.95, 4.6, 6.95], [2.59, 1.27, 10.3], [5.18, 7.51, 2.62], [11.15, 11.14, 9.31], [3.45, 9.53, 1.84], [6.45, 5.49, 3.99]], "Ta": [[3.12, 10.87, 0.57], [2.69, 10.34, 4.95], [8.59, 2.82, 6.43], [6.36, 9.68, 5.09], [1.77, 2.4, 0.37], [8.06, 3.99, 1.03], [9.59, 4.1, 3.72], [3.6, 7.62, 1.53], [9.6, 10.94, 5.76], [7.82, 6.33, 5.87]], "Te": [[6.91, 6.75, 2.65], [10.31, 8.01, 1.45], [5.2, 1.5, 6.24], [10.22, 8.7, 8.85]], "Zr": [[7.51, 4.32, 9.22], [0.16, 5.52, 10.11], [1.55, 5.26, 2.08], [4.33, 2.17, 9.39], [10.44, 1.78, 9.06], [11.05, 10.99, 0.18], [3.37, 1.81, 3.35], [1.81, 10.77, 8.62], [5.26, 10.35, 8.77], [8.09, 0.75, 2.45], [4.93, 4.07, 1.15], [4.48, 4.87, 7.18]]}}, "density": {"method": "The volume that VASP's r²SCAN+rVV10 gave after the learned potential's quench.", "known_error": "It was 4% from the measured density (root mean square) in 45 oxide glasses and dense films.", "g_per_cm3": 5.85}, "thermal_conductivity": {"method": "Calculated by the harmonic theory of Allen and Feldman, in r²SCAN+rVV10 without spin, by our plane-wave PAW DFT code. That relaxed the cell's atoms again at its volume, to 0.003 eV/Å, and found its force constants by perturbation theory, at 500 eV and Γ. They were interpolated to 4×4×4 wavevectors, with the long-ranged forces of the Born charges. A mode's diffusivity sums its couplings to the others by the heat flux, and we gave that sum's delta function a Gaussian's standard deviation of 1.1 meV, which is four spacings of the lower half of the modes. The modes have Bose–Einstein statistics, and the structure is frozen at every temperature. Anharmonicity, the long free paths of sound waves, any electrons' heat and a film's interfaces are left out.", "known_error": "It usually reads low, and it failed its check on films. For about 55 bulk oxide glasses at room temperature, it gave a median 0.8 of the measured value, and 0.65 to 1.1 for eight in ten. About a quarter of those were measured as diffusivities, which we multiplied by our own heat capacities. For 19 oxide and nitride films the median was 0.8 too, but that range was 0.5 to 1.6, and it predicted the changes between one laboratory's films no better than assuming none. In–Zn and In–Ga–Zn oxides read 0.45 to 0.75, and no oxide of Hf or Zr could be checked. Other temperatures are nearly unchecked, and the cold values can be much lower still, as Si₃N₄'s was at 100 K.", "at_300_k_w_per_m_k": 0.691, "along_x_y_and_z_at_300_k_w_per_m_k": [0.668, 0.711, 0.693], "by_temperature_w_per_m_k": {"100 K": 0.363, "150 K": 0.49, "200 K": 0.58, "250 K": 0.644, "300 K": 0.691, "400 K": 0.752, "500 K": 0.787, "600 K": 0.808}}, "dielectric_response": {"method": "Perturbation theory in r²SCAN+rVV10 by our DFT code, on a shifted 2×2×2 mesh, with the ions' part from the harmonic modes at Γ. One soft mode can dominate that part in a cell.", "known_error": "These weren't themselves checked against measurements. In 356 oxide cells both constants were a median 2% above those of a method in VASP, whose static constant erred by about 25% against measured oxides. That one was 1.6 to 1.8 times too high for five of nine films with much La or Zr, and only 0.4 to 0.6 of the four highest measured constants, those of Nb₂O₅, SrTa₂O₆, LaLuO₃ and a bismuth borate.", "electronic_dielectric_constant": 4.03, "static_dielectric_constant": 13.8, "mean_born_charges_e": {"Ge": 3.79, "O": -2.26, "Ta": 5.51, "Te": 4.14, "Zr": 5.19}}, "run_times": ["r²SCAN+rVV10 relaxation, perturbation theory with a field and Allen–Feldman sums in our DFT code (104 atoms): 616 s on 16 vCPUs (AMD EPYC)."]}